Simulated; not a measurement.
{"formula": "K2ScCrO4", "space_group": "P2/m", "property": "Bader charges", "method": {"name": "r²SCAN+U (U = 1 eV on Cr), with Bader's analysis of the density", "program": "our DFT code", "known_error": "In our tests on over 100 crystals, our DFT code's and VASP's mean charges of an element differed by 0.01 e in the median, and by about 0.3 e at most, in perchlorates, where our DFT code's match a calculation with all the electrons."}, "notes": ["A Bader charge is not an oxidation state: in a salt it's usually smaller, and in an alloy it also counts how the atoms share the space.", "Our own script averages the atoms' charges, and gives any maximum of the density on a bond between two like atoms of a non-metal or metalloid to those atoms.", "The remaining notes are on the crystal's structure and ground state.", "In our tests on oxides, the gap in r²SCAN with a U missed measured ones by 0.5 eV on average, and was about as often too wide as too narrow.", "r²SCAN+U can choose the wrong magnetic order, or give one to a crystal that really has none."], "structure": {"cell": {"a": 5.404, "b": 3.141, "c": 6.313, "beta": 106.78}, "sites": [["K", "1a", 0, 0, 0], ["K", "1e", 0.5, 0.5, 0], ["Sc", "1f", 0, 0.5, 0.5], ["Cr", "1g", 0.5, 0, 0.5], ["O", "2m", 0.2342, 0, 0.677], ["O", "2n", 0.2851, 0.5, 0.3267]], "relaxed_in": "r²SCAN+U (U = 1 eV on Cr)", "starting_structure": "a calculated one from the Alexandria database"}, "values": {"mean_charges_e": {"K": 0.81, "Sc": 2.06, "Cr": 1.82, "O": -1.37}, "mean_basin_volumes_Å3": {"K": 16.1, "Sc": 8.4, "Cr": 8.4, "O": 13.4}}, "ground_state": {"method": "r²SCAN+U", "program": "our DFT code", "energy_above_hull_meV_per_atom": 23, "magnetic_order": "antiferromagnetic"}, "run_times": {"this_property": ["Our DFT code, r²SCAN+U single point with Bader charges (16 atoms, 192 k-points, spin-polarised): 20 s on 16 vCPUs (Intel Xeon)."]}}